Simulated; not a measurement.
{"property": "binding of a point defect to a dislocation", "host": "SiC", "host_structure": "4H", "dislocation": "Frank partial of vacancy type", "burgers_vector": "1/4[0001], 2.52 Å long", "line": "⟨11-20⟩", "fault_plane": "(0001)", "core": "Si core", "form": "a bonding that a classical potential proposed, split or spread over 6 Å", "defect": "Ti in place of Si", "series": ["Substitutes for Si, and its vacancy, at the Frank partial of vacancy type (Si core) in 4H-SiC, by defect", "Ti in place of Si at the dislocations of 4H-SiC, by dislocation"], "definition": "The defect's energy in the perfect crystal less that at its best place found at the core, each over the same cell without it, so that a positive value means attraction. The defect is defined by the atoms added and removed, and may take any shape. The main value has the Fermi level at the middle of each method's own gap, and on each side the charge that HSE06 makes stable there, among those found. The cores' own bands keep their filling.", "cell": "A periodic cell of 720 atoms, 12.3 Å long along the line, has two straight dislocations of opposite sign, joined by a ribbon of Frank stacking fault. Each lies 16 Å from the nearest other, and the cell was strained to cancel its mean stress, except along the line. The two cores are chemically unlike. One dislocation takes the defect.", "method": "Plane-wave PAW DFT in our DFT code, at 0 K, with no vibrations or spin–orbit coupling. Every run has a cutoff of 330 eV (the middle of its fade, and below the program's default for many elements) and Gaussian smearing of 0.01 eV. r²SCAN relaxed the structures, at its own lattice. The values in HSE06 and a dielectric-dependent r²SCAN hybrid (15.1% exact exchange, which is 1/ε∞ in r²SCAN) are single points on those. Each supercell's energy follows our DFT code's search for lower electronic states, magnetic ones included. The reference is a perfect supercell of 768 atoms with the same length along the line. Forces are under 0.02 eV/Å, at the k-point (¼, ¼, ¼). Charged cells have Kumagai and Oba's correction, with r²SCAN's static permittivity (a mean of 10.0), and the two cells are aligned by the potential at the atoms farthest from the cores. A charge counts only where our own test finds its carriers bound to the defect, and not spread through the cell or along a core. A carrier that only a hybrid's own relaxation would trap is missed.", "search": "At the core the learned potential PET-MAD made 58 relaxations, from unlike sites and from random leaps. At each charge of the main search another learned potential relaxed 38 starts. DFT relaxed 21 structures: the lowest of those and some sites picked for their strain or bonding, and at other charges its own lowest and some with a bond opened. The perfect crystal was searched likewise, with 8 in DFT.", "known_errors": "This kind of calculation missed its small check against measurements. In Si, r²SCAN binds neutral O 44% and neutral B 90% more strongly than measured, and neutral Au 53% more weakly, though measurements average over sites. A weaker check of sites, mostly against images of nitride alloys, passed with 9 of 10: in eight cases in GaN, AlN and diamond (four from one experiment) r²SCAN puts the solute on the observed side of the core, as its size alone would, and in GaN it picks the dislocation that gathers more Al, but not the one that gathers more Mg. Binding energies in other hosts, and the charge levels, are unchecked. In 15 repeats, a cell with 1.8 times the atoms changed r²SCAN's binding by 0.025 eV (3%) on average, and by up to 0.08 eV (20%) for a charged dopant in GaAs. In 5, a longer line changed it by 0.016 eV (1%) on average. In 29 random cases, two searches from different seeds, one twice as wide and neither with exchanges of atoms, gave main values within 0.05 eV in 25. For a vacancy and an interstitial in SiC they differed by 0.6 and 0.7 eV (19 and 66%). In 6 cases the energy at some charge differed by over 0.1 eV, so the other charges and the levels are less sure. On 67 bindings in 14 semiconductors, r²SCAN in VASP differed by 0.024 eV (2%) on average, and at most by 0.18 eV (43%), for Cu in InP. That leaves out five in which VASP ended in another spin state, and those in which it gave no value. In 58 tests of r²SCAN, PBEsol and RPBE on small cells, these settings gave forces within 0.5% of those at 600 eV with the default cores.", "doubts": ["Some of these results are doubtful; see the notes after them."], "charge": {"at_the_core": 0, "in_the_perfect_crystal": 0}, "binding_energy_eV": {"r²SCAN": 1.12, "HSE06": 1.08, "dielectric-dependent r²SCAN hybrid": 1.08}, "by_charge": {"+2": {"r²SCAN at the core": "3 C at 1.99–2.05 Å, 0.0 μB", "r²SCAN in the perfect crystal": "leaves holes in a band"}, "+1": {"r²SCAN at the core": "3 C at 2.02–2.03 Å, 1.0 μB", "r²SCAN in the perfect crystal": "not calculated"}, "0": {"r²SCAN at the core": "3 C at 1.98–2.05 Å, 0.0 μB", "r²SCAN in the perfect crystal": "4 C at 2.00–2.02 Å, 0.0 μB", "binding_eV": {"r²SCAN": 1.12, "HSE06": 1.08}}, "−1": {"r²SCAN at the core": "3 C at 2.01–2.04 Å, 1.0 μB, but not stable while the clean core is neutral, so the core itself may hold these carriers", "r²SCAN in the perfect crystal": "4 C at 2.01–2.11 Å, 1.0 μB, and metastable, as freeing carriers to a band gains 0.12 eV"}, "−2": {"r²SCAN at the core": "3 C at 2.02–2.04 Å, 0.0 μB, but not stable while the clean core is neutral, so the core itself may hold these carriers", "r²SCAN in the perfect crystal": "leaves electrons in a band"}}, "charge_levels": {"about": "Transitions between the charges that count, in eV above the perfect crystal's valence edge, so with no shallow, hydrogen-like ones. HSE06 has only the charges that r²SCAN makes stable in or near its gap, at the core or in the crystal. The core's are given only within the window in which the clean core stays neutral, as judged by the clean array's bands and by opening a bond to trap two carriers.", "r²SCAN": {"crystal's_gap": 2.61, "in_the_perfect_crystal": "none found", "window": [0.57, 1.74], "at_the_core": {"+1/0": 0.66}, "binding_eV_with_the_Fermi_level_at_the_window's_ends": [1.21, 1.12]}, "HSE06": {"crystal's_gap": 3.14, "in_the_perfect_crystal": {"0/−1": 3.0}, "window": [0.59, 2.27], "at_the_core": {"+2/+1": 0.65, "+1/0": 0.98}, "binding_eV_with_the_Fermi_level_at_the_window's_ends": [1.53, 1.1]}}, "structures_in_r²SCAN": {"about": "Of the main states. Atoms are given in Å from the guest, with z along the line, and at the core y normal to (0001). The crystal's nearest neighbours are 1.89 Å apart. A Löwdin charge depends on its basis, and suits only a comparison of the two places.", "clean_core": {"period_ang": 3.08, "in_6.16_ang_of_line": {"rings_of_3_4_5_or_7_atoms": {"5": 6, "7": 10}, "atoms_without_their_four_usual_neighbours": {"Si bonded to 3 C and 1 Si": 8}}, "shortest_and_longest_bonds_ang": {"Si–C": [1.82, 2.07], "Si–Si": [2.26, 2.51]}, "least_and_greatest_bond_angle_deg": [85, 136]}, "at_the_core": {"ang_from_the_core's_middle": 1.6, "side": "the extra half-plane's (compressed)", "clean_site's_Voronoi_volume_percent_over_the_crystal's": 11.2, "clean_site's_neighbours": {"C": 3, "Si": 1}, "electron's_potential_energy_at_the_clean_site_over_the_far_atoms'_eV": -0.01, "nearest_atoms": "3 C at 1.98–2.05 Å", "ang_off_its_site": 0.28, "host_atoms_that_moved_over_0.3_bonds": 0, "Lowdin_charge_e": 1.09, "moment_added_to_the_cell_muB": 0.0, "atoms": ["Ti 0.00 0.00 0.00", "C 0.92 -0.65 -1.63", "C 0.27 2.00 0.14", "C 1.00 -0.70 1.65", "Si -0.14 -2.18 -1.49", "Si -2.26 0.46 -1.31", "C -1.17 -2.40 0.14", "Si -0.11 -2.18 1.71", "Si -2.20 0.47 1.93", "Si 0.15 0.20 3.00", "C -3.05 -0.12 0.31", "Si 2.14 2.22 0.15", "Si -0.53 2.70 -1.39", "Si 0.04 0.21 -3.13", "Si 2.82 -0.53 -1.46", "Si -0.51 2.73 1.69", "Si 2.86 -0.55 1.64"]}, "in_the_perfect_crystal": {"nearest_atoms": "4 C at 2.00–2.02 Å", "ang_off_its_site": 0.06, "host_atoms_that_moved_over_0.3_bonds": 0, "Lowdin_charge_e": 1.18, "moment_added_to_the_cell_muB": 0.0, "relaxation_volume_from_the_cell's_pressure_ang3": 5.3, "atoms": ["Ti 0.00 0.00 0.00", "C 0.96 -0.61 1.65", "C 0.96 -0.61 -1.65", "C -1.91 -0.61 0.00", "C 0.00 2.02 0.00", "Si -1.80 -2.47 0.00", "Si 0.91 -2.47 -1.56", "Si 0.90 -2.47 1.56", "C 0.00 -3.07 0.00", "Si 0.00 0.06 -3.10", "Si 0.00 0.06 3.10", "Si -2.69 0.06 -1.55", "Si -2.69 0.06 1.55", "Si 2.69 0.06 -1.55", "Si 2.69 0.06 1.55", "Si -0.89 2.59 -1.54", "Si -0.89 2.59 1.55", "Si 1.79 2.58 0.00"]}}, "notes_on_the_results": {"doubts": ["With the guest replaced by Si again, the dislocation relaxed up to 0.34 eV below the clean cell in r²SCAN. In every method such a fall is taken off the binding of each state whose core has changed in that way, which the main one's hasn't. A state that is only about halfway there is unsure by the whole fall, and a level includes any difference between its two charges' falls."]}, "run_times": ["r²SCAN relaxation of the host alone in the dipole's cell, with a search for lower electronic states, in our DFT code (720 atoms): 504 s on 16 vCPUs (AMD EPYC).", "a search of a defect's sites and shapes, with the learned potential PET-MAD, 2 runs (720 to 768 atoms): 181 to 210 s each on 16 vCPUs (Intel Xeon).", "r²SCAN relaxation of the defect in the dipole's cell, with a search for lower electronic states, in our DFT code, 7 runs (720 atoms): 890 to 8,608 s each on 16 vCPUs (AMD EPYC, Intel Xeon).", "relaxations with a learned potential, and not DFT, 9 runs (720 to 768 atoms): 4 to 14 s each on one shared H100.", "r²SCAN relaxation of the defect in the dipole's cell, with a search for lower electronic states, in our DFT code, 14 runs (720 atoms): 41 to 196 s each on one H100.", "r²SCAN relaxation of the host after the guest has left, in the dipole's cell, with a search for lower electronic states, in our DFT code (720 atoms): 30 s on one H100.", "HSE06 single point of the defect in the dipole's cell, with a search for lower electronic states, in our DFT code, 5 runs (720 atoms): 52 to 60 s each on one H100.", "HSE06 single point of the host alone in the dipole's cell, with a search for lower electronic states, in our DFT code (720 atoms): 39 s on one H200.", "r²SCAN relaxation of carriers that the clean core traps, in the dipole's cell, with a search for lower electronic states, in our DFT code, 2 runs (720 atoms): 547 to 781 s each on 16 vCPUs (AMD EPYC).", "HSE06 single point of carriers that the clean core traps, in the dipole's cell, with a search for lower electronic states, in our DFT code (720 atoms): 39 s on one H200.", "dielectric-dependent r²SCAN hybrid single point of the defect in the dipole's cell, with a search for lower electronic states, in our DFT code (720 atoms): 71 s on one H100.", "dielectric-dependent r²SCAN hybrid single point of the host alone in the dipole's cell, with a search for lower electronic states, in our DFT code (720 atoms): 57 s on one H200.", "r²SCAN relaxation of the host alone in the perfect supercell, with a search for lower electronic states, in our DFT code (768 atoms): 617 s on 16 vCPUs (AMD EPYC).", "r²SCAN relaxation of the defect in the perfect supercell, with a search for lower electronic states, in our DFT code, 4 runs (768 atoms): 975 to 6,193 s each on 16 vCPUs (AMD EPYC, Intel Xeon).", "r²SCAN relaxation of the defect in the perfect supercell, with a search for lower electronic states, in our DFT code, 4 runs (768 atoms): 33 to 92 s each on one H100.", "HSE06 single point of the defect in the perfect supercell, with a search for lower electronic states, in our DFT code, 2 runs (768 atoms): 56 to 122 s each on one H100.", "HSE06 single point of the host alone in the perfect supercell, with a search for lower electronic states, in our DFT code (768 atoms): 44 s on one H200.", "dielectric-dependent r²SCAN hybrid single point of the defect in the perfect supercell, with a search for lower electronic states, in our DFT code (768 atoms): 70 s on one H100.", "dielectric-dependent r²SCAN hybrid single point of the host alone in the perfect supercell, with a search for lower electronic states, in our DFT code (768 atoms): 69 s on one H200."]}